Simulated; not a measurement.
{"formula": "Y7Mg2Co2", "space_group": "Imm2", "property": "Bader charges", "method": {"name": "r²SCAN, with Bader's analysis of the density", "program": "our DFT code", "known_error": "In our tests on over 100 crystals, our DFT code's and VASP's mean charges of an element differed by 0.01 e in the median, and by about 0.3 e at most, in perchlorates, where our DFT code's match a calculation with all the electrons."}, "notes": ["Sites are numbered by element in the order of the structure's list, and are given only where an element's atoms differ by 0.05 e or more.", "A Bader charge is not an oxidation state: in a salt it's usually smaller, and in an alloy it also counts how the atoms share the space.", "Our own script averages the atoms' charges, and gives any maximum of the density on a bond between two like atoms of a non-metal or metalloid to those atoms.", "Electrons between the atoms, as in an electride, count as an atom's unless the density has a maximum there.", "The remaining notes are on the crystal's structure and ground state.", "r²SCAN puts the magnetic metals Cr, Fe and Co too low in energy beside many of their compounds, so one that has been made can seem unstable, most of all where that element is among its competing phases.", "r²SCAN can give a metal moments that are too large, or that the real one lacks, and can choose the wrong order."], "values": {"mean_charges_e": {"Y": 1.01, "Mg": -0.97, "Co": -2.58}, "charges_of_unlike_sites_e": {"Y1": 0.5, "Y2": 0.99, "Y3": 1.19, "Y4": 1.12}, "mean_basin_volumes_Å3": {"Y": 23.4, "Mg": 35.5, "Co": 33.5}}, "structure": {"cell": {"a": 3.578, "b": 17.261, "c": 9.778}, "sites": [["Y", "2a", 0, 0, 0], ["Y", "4d", 0, 0.1446, 0.4398], ["Y", "4d", 0, 0.3162, 0.6245], ["Y", "4d", 0, 0.3511, 0.2732], ["Mg", "2a", 0, 0, 0.6495], ["Mg", "2b", 0, 0.5, 0.786], ["Co", "4d", 0, 0.239, 0.9143]], "relaxed_in": "r²SCAN", "starting_structure": "a calculated one from the Alexandria database"}, "ground_state": {"method": "r²SCAN", "program": "our DFT code", "energy_above_hull_meV_per_atom": 81, "magnetic_order": "antiferromagnetic"}, "run_times": {"this_property": ["Our DFT code, r²SCAN single point with Bader charges (22 atoms, 192 k-points, spin-polarised): 8.8 min on 16 vCPUs (AMD EPYC)."]}}